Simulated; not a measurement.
{"formula": "Y4PdTeSe2", "space_group": "P2/m", "property": "plasma frequency and Fermi velocity", "method": {"name": "r²SCAN+rVV10", "program": "The DFT code and BoltzTraP2 26.3.1", "known_error": "In our tests on 28 metals, its plasma frequencies missed the measured ones by 13% in the median and were mostly too high, most of all in the magnets Fe and FeSn, at 1.7 and 2.6 times the measured."}, "notes": ["BoltzTraP2 interpolated the bands from 2124 irreducible k-points. The sums over the Fermi surface are at 300 K, without spin–orbit coupling. The plasma frequency is Drude's, unscreened. All electrons are taken to have one mean free path λ, which isn't calculated. Correlations that make electrons heavier are left out."], "structure": {"cell": {"a": 7.234, "b": 4.064, "c": 7.26, "beta": 108.87}, "sites": [["Y", "2m", 0.2322, 0, 0.7365], ["Y", "2n", 0.2284, 0.5, 0.2413], ["Pd", "1a", 0, 0, 0], ["Te", "1e", 0.5, 0.5, 0], ["Se", "1f", 0, 0.5, 0.5], ["Se", "1g", 0.5, 0, 0.5]], "relaxed_in": "r²SCAN+rVV10", "starting_structure": "a calculated one from the Alexandria database"}, "values": {"plasma_frequency_eV": 2.94, "rms_fermi_velocity_1e5_m_per_s": 3.89, "resistivity_times_mean_free_path_1e-16_ohm_m2": 23.3, "lowest_plasma_frequency_eV": 2.44, "highest_plasma_frequency_eV": 3.35, "resistivity_times_mean_free_path_along_best_axis_1e-16_ohm_m2": 18.1, "resistivity_times_mean_free_path_along_worst_axis_1e-16_ohm_m2": 33.5}, "ground_state": {"method": "r²SCAN+rVV10", "program": "dft", "energy_above_hull_meV_per_atom": 74, "magnetic_order": "none"}, "notes_on_the_results": {"notes": ["The plasma frequency is 3.35 eV at 9° from [101], 2.96 along b and 2.44 at 9° from [10−1], with a root mean square of 2.94. On their own k-mesh, these sums have 0.55 states per eV and atom at the Fermi level.", "The resistivity times λ is 18.1 × 10⁻¹⁶ Ω m² at 8° from [101], 22.9 along b and 33.5 at 8° from [10−1], with a harmonic mean of 23.3."]}, "run_times": {"this_property": ["r²SCAN+rVV10 single point with band energies, 7 runs (8 atoms, 240 k-points): from 12 s (bands at 113 k-points) to 44 s (bands at 2,124 k-points) on 16 vCPUs (AMD EPYC), summing to 2.2 min.", "BoltzTraP2, band interpolation and Boltzmann transport, 4 runs (8 atoms, 4 bands): from 3 s (113 irreducible k-points) to 19 s (2,124 irreducible k-points) on 4 vCPUs (AMD EPYC), summing to 30 s.", "Together these used 37 vCPU-minutes."]}}